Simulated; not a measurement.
{"formula": "Y(ClO4)3", "space_group": "P6_3/m", "property": "phonon spectrum", "method": {"name": "harmonic phonons by finite displacements in r²SCAN", "program": "The DFT code for the forces and phonopy 4.13 for the interpolation, with our own scripts for the force constants and sums", "known_error": "In our tests of r²SCAN on insulators without moments, the highest optical frequency at Γ, without any longitudinal shift, was typically 1.3% from the measured one (91 crystals) and the entropy at 298 K 1.2% (62), with nine in ten within about 6 and 4%, but one soft polar mode was 30% too low."}, "notes": ["The force constants are from frozen waves at 4 distinct wavevectors, on a superlattice that is at least 11 Å across.", "The LO–TO splitting is from Born charges and ε∞ found by perturbation theory with r²SCAN.", "The optical frequencies at Γ are without the shift of the longitudinal modes.", "The sums over the modes are given whether or not the crystal survives to each temperature, and leave out anharmonicity and thermal expansion.", "An instability between the calculated wavevectors could be missed, as could a weak one to a uniform strain.", "The Debye temperature is that of a Debye spectrum with the same mean frequency, and can lie far from the usual one, which rests on the sound waves.", "The dispersion's lines are in the reciprocal axes of the conventional cell, and run from Γ up to the wave that doubles the primitive cell. A point with * is interpolated, which is least sure for the lowest branches, and can make a real mode imaginary. At ζ = 0 the longitudinal modes have their shift for that direction. Only the lowest and the highest modes are listed, and … stands for the rest.", "The remaining notes are on the crystal's structure and ground state.", "The gap in r²SCAN is typically 20 to 30% too narrow, by our tests."], "values": {"has_imaginary_modes": false, "highest_frequency_cm-1": 1295, "optical_frequencies_at_gamma_cm-1": [54, 54, 56, 56, 71, 71, 85, 100, 103, 103, 108, 122, 125, 125, 125, 127, 131, 131, 138, 143, 143, 148, 148, 162, 163, 171, 171, 192, 192, 194, 194, 200, 202, 202, 214, 214, 217, 217, 230, 446, 446, 449, 449, 449, 449, 456, 460, 460, 461, 473, 473, 599, 601, 601, 605, 608, 608, 624, 624, 624, 624, 628, 628, 628, 628, 629, 630, 630, 631, 982, 982, 985, 985, 988, 996, 996, 1001, 1014, 1014, 1031, 1057, 1080, 1089, 1089, 1109, 1109, 1207, 1253, 1262, 1262, 1271, 1271, 1281], "highest_longitudinal_frequency_at_gamma_cm-1": 1295, "frequencies_at_zone_boundary_cm-1": {"M": [24, 33, 48, 57, 57, 60, 66, 69, 70, 81, 91, 97, 101, 107, 115, 123, 125, 126, 129, 135, 135, 136, 137, 139, 157, 159, 161, 163, 163, 174, 184, 184, 196, 201, 203, 213, 214, 217, 218, 222, 226, 243, 445, 449, 449, 449, 450, 450, 456, 458, 459, 465, 470, 475, 600, 601, 602, 608, 608, 609, 623, 623, 624, 624, 626, 627, 628, 629, 630, 631, 631, 632, 981, 982, 986, 989, 995, 995, 996, 1000, 1005, 1014, 1043, 1050, 1082, 1082, 1090, 1113, 1178, 1191, 1254, 1257, 1271, 1280, 1284, 1291], "A": [47, 47, 47, 47, 83, 83, 83, 83, 95, 95, 99, 99, 110, 110, 110, 110, 122, 122, 122, 122, 131, 131, 159, 159, 159, 159, 159, 159, 163, 163, 180, 180, 180, 180, 214, 214, 214, 214, 217, 217, 243, 243, 448, 448, 448, 448, 453, 453, 461, 461, 461, 461, 464, 464, 603, 603, 603, 603, 603, 603, 624, 624, 624, 624, 628, 628, 628, 628, 629, 629, 633, 633, 982, 982, 982, 982, 987, 987, 1017, 1017, 1017, 1017, 1079, 1079, 1097, 1097, 1097, 1097, 1188, 1188, 1261, 1261, 1262, 1262, 1262, 1262], "L": [49, 49, 55, 55, 74, 74, 80, 80, 86, 86, 103, 103, 110, 110, 112, 112, 118, 118, 125, 125, 136, 136, 156, 156, 159, 159, 161, 161, 167, 167, 182, 182, 188, 188, 206, 206, 210, 210, 219, 219, 241, 241, 448, 448, 448, 448, 455, 455, 460, 460, 461, 461, 464, 464, 602, 602, 603, 603, 603, 603, 623, 623, 623, 623, 628, 628, 629, 629, 631, 631, 631, 631, 982, 982, 984, 984, 985, 985, 1019, 1019, 1024, 1024, 1057, 1057, 1100, 1100, 1115, 1115, 1168, 1168, 1255, 1255, 1266, 1266, 1272, 1272]}, "dispersion_cm-1": {"(ζ, 0, 0)": {"ζ = 0": [0, 0, 0, 54, 54, 56, 56, 71, 71, 85, 100, 103, 108, 120, 122, 125, 125, 125, 127, 131, 131, 138, "…", 1253, 1262, 1271, 1271, 1281, 1295], "ζ = 1/4*": [16, 22, 36, 51, 55, 57, 61, 65, 71, 92, 93, 98, 107, 111, 117, "…", 1260, 1271, 1276, 1282, 1293], "ζ = 1/2": [24, 33, 48, 57, 57, 60, 66, 69, 70, 81, 91, 97, 101, 107, 115, "…", 1257, 1271, 1280, 1284, 1291]}, "(ζ, ζ, 0)": {"ζ = 0": [0, 0, 0, 54, 54, 56, 56, 71, 71, 85, 100, 103, 108, 120, 122, 125, 125, 125, 127, 131, 131, 138, "…", 1253, 1262, 1271, 1271, 1281, 1295], "ζ = 1/3*": [42, 42, 43, 53, 54, 54, 62, 75, 75, 79, 84, 103, 103, 113, 113, 123, 125, 125, 130, 134, 134, 136, 136, "…", 1184, 1184, 1255, 1255, 1269, 1284, 1286, 1286], "ζ = 1/2": [24, 33, 48, 57, 57, 60, 66, 69, 70, 81, 91, 97, 101, 107, 115, "…", 1257, 1271, 1280, 1284, 1291]}, "(0, 0, ζ)": {"ζ = 0": [0, 0, 0, 54, 54, 56, 56, 71, 71, 85, 100, 103, 103, 108, 122, 125, 125, 126, 127, 131, 131, 138, 143, 143, "…", 1207, 1253, 1262, 1262, 1271, 1271, 1281], "ζ = 1/4*": [35, 35, 45, 45, 56, 56, 74, 89, 91, 91, 100, 101, 104, 104, 116, 116, 125, 125, 128, 131, 135, 137, "…", 1198, 1254, 1261, 1261, 1268, 1268, 1273], "ζ = 1/2": [47, 47, 47, 47, 83, 83, 83, 83, 95, 95, 99, 99, 110, 110, 110, 110, 122, 122, 122, 122, 131, 131, 159, 159, 159, 159, 159, 159, 163, 163, 180, 180, 180, 180, 214, 214, 214, 214, 217, 217, 243, 243, 448, 448, 448, 448, "…", 1079, 1079, 1097, 1097, 1097, 1097, 1188, 1188, 1261, 1261, 1262, 1262, 1262, 1262]}}, "density_of_states": {"bin_width_cm-1": 100, "percent_of_modes": [12, 24, 9, 0, 12, 0, 18, 0, 0, 7, 8, 4, 6]}, "mean_frequency_cm-1": 509, "mean_frequency_by_element_cm-1": {"Y": 157, "Cl": 671, "O": 498}, "debye_temperature_of_the_mean_frequency_K": 977, "widest_gap_cm-1": 345, "branch_groups": [{"branches": 42, "range_cm-1": [0, 276], "kinetic_energy_percent": {"O": 71, "Cl": 15, "Y": 14}}, {"branches": 12, "range_cm-1": [444, 475], "kinetic_energy_percent": {"O": 100}}, {"branches": 6, "range_cm-1": [599, 609], "kinetic_energy_percent": {"O": 78, "Cl": 22}}, {"branches": 12, "range_cm-1": [623, 636], "kinetic_energy_percent": {"O": 76, "Cl": 24}}, {"branches": 16, "range_cm-1": [981, 1118], "kinetic_energy_percent": {"O": 73, "Cl": 27}}, {"branches": 2, "range_cm-1": [1166, 1207], "kinetic_energy_percent": {"O": 59, "Cl": 41}}, {"branches": 6, "range_cm-1": [1253, 1295], "kinetic_energy_percent": {"O": 58, "Cl": 42}}], "zero_point_energy_meV_per_atom": 94.7, "vibrational_free_energy_meV_per_atom": {"50 K": 94, "100 K": 92, "200 K": 81, "298 K": 65, "600 K": -17, "1000 K": -176}, "vibrational_entropy_J_per_K_mol_atoms": {"50 K": 2.3, "100 K": 6.5, "200 K": 13.6, "298 K": 19.2, "600 K": 32.2, "1000 K": 43.7}, "isochoric_heat_capacity_J_per_K_mol_atoms": {"50 K": 4.0, "100 K": 8.0, "200 K": 12.6, "298 K": 15.8, "600 K": 21.1, "1000 K": 23.3}, "isochoric_specific_heat_at_298_K_J_per_g_K": 0.654, "mean_on_site_force_constant_N_per_m": {"Y": 168, "Cl": 1360, "O": 365}, "rms_displacement_along_one_axis_at_298_K_Å": {"Y": 0.114, "Cl": 0.121, "O": 0.164}, "rms_displacement_along_one_axis_at_0_K_Å": {"Y": 0.041, "Cl": 0.046, "O": 0.071}, "rms_displacement_by_axis_at_298_K_Å": {"Y": {"c": 0.092, "perpendicular to c": 0.124}, "Cl": {"c": 0.123, "perpendicular to c": 0.12}, "O": {"c": 0.17, "perpendicular to c": 0.161}}}, "structure": {"cell": {"a": 9.485, "c": 5.561}, "sites": [["Y", "2c", "1/3", "2/3", 0.25], ["Cl", "6h", 0.3936, 0.0941, 0.25], ["O", "6h", 0.0811, 0.3839, 0.25], ["O", "6h", 0.2894, 0.16, 0.25], ["O", "12i", 0.1467, 0.6468, 0.5395]], "relaxed_in": "r²SCAN", "starting_structure": "a calculated one from the Materials Cloud three-dimensional crystals database, as copied in the data set Massive Atomic Diversity"}, "ground_state": {"method": "r²SCAN", "program": "dft", "energy_above_hull_meV_per_atom": 104, "magnetic_order": "none"}, "notes_on_the_results": {"notes": ["The zone's boundary is listed only where a wave doubles the cell. The softest mode there has 51% of its kinetic energy on O, 26% on Cl and 24% on Y, and moves the atoms mostly perpendicular to c. O moves furthest."]}, "run_times": {"this_property": ["r²SCAN single point (32 atoms, 48 k-points): 23 s on 4 vCPUs (AMD EPYC).", "r²SCAN single point, 81 runs: from 10 s (32 atoms, 48 k-points) to 65 s (64 atoms, 24 k-points) on 16 vCPUs, summing to 42 min.", "r²SCAN DFPT permittivity and Born charges with their ground state (32 atoms, 36 k-points, further k-points of its own for the field's response): 14 s on 16 vCPUs (AMD EPYC).", "phonopy, phonon spectrum and thermal properties from given force constants (32 atoms): 8 s on 4 vCPUs (AMD EPYC).", "phonopy, phonon density of states from given force constants (32 atoms): 3 s on 4 vCPUs (AMD EPYC).", "phonopy, phonon dispersion from given force constants (32 atoms): 2 s on 4 vCPUs (AMD EPYC).", "Together these used 11 vCPU-hours."]}}